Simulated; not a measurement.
{"formula": "Li2SrPbBr6", "space_group": "R3", "property": "spin–orbit splittings at the band edges", "method": {"name": "r²SCAN with spin–orbit coupling", "program": "dft", "known_error": "In our tests on 11 semiconductors with no atom heavier than tellurium, r²SCAN's split-off energies were typically 5% under the measured ones (in Carrier and Wei, arXiv:cond-mat/0403409), while its gaps are usually too narrow, and its spin splittings have had only one test against measurement (Sakano et al., arXiv:1205.3005)."}, "notes": ["The bands, and so the gap, were made self-consistent with spin–orbit coupling, with no atom moved.", "Coordinates of k are in the reciprocal axes of the conventional cell.", "The remaining notes are on the crystal's structure and ground state.", "Without spin–orbit coupling, the gap in r²SCAN+rVV10 of a halide of Tl or Pb is typically about 10% too narrow.", "With spin–orbit coupling a gap in r²SCAN+rVV10 is usually too narrow, so it needn't be nearer the real one than the gap without."], "structure": {"cell": {"a": 7.269, "c": 18.911}, "sites": [["Li", "3a", 0, 0, 0], ["Li", "3a", 0, 0, 0.4958], ["Sr", "3a", 0, 0, 0.2034], ["Pb", "3a", 0, 0, 0.7004], ["Br", "9b", 0.0057, 0.3952, 0.2575], ["Br", "9b", 0.0046, 0.6103, 0.7566]], "relaxed_in": "r²SCAN+rVV10", "starting_structure": "a calculated one from the Alexandria database"}, "values": {"r²SCAN_gap_without_the_coupling_eV": 3.85, "r²SCAN_gap_with_the_coupling_eV": 3.25, "valence_top_at": "near k = (0.24, −0.19, 0.08)", "conduction_bottom_at": "near k = (0.08, −0.06, 1.43)", "valence_spin_splitting_meV": 100, "conduction_spin_splitting_meV": 52, "conduction_spin_splitting_coefficient_α_eV_Å": 0.36}, "ground_state": {"method": "r²SCAN+rVV10", "program": "dft", "energy_above_hull_meV_per_atom": 39, "magnetic_order": "none"}, "notes_on_the_results": {"notes": ["Without the coupling, the conduction edge at the zone-boundary point k = (0, 0, 1.5) has three levels within 1.08 eV. With it, the second pair of levels there lies 1.41 eV higher than the first, and the third 1.99 eV higher. The closest fit to one threefold level has a split-off energy of 1.40 eV. That doesn't count as a value, since levels so far apart may be unrelated, and fit by chance.", "Without the coupling, the valence edge isn't a threefold level that lies clear of the other bands, so it gets no split-off energy.", "Spins at the valence edge: the band's two branches lie 104 meV apart. The edge is a valley away from the k-points at which time reversal makes them meet, so it has no linear coefficient. Of such points the band comes nearest to the edge at Γ, 148 meV lower, near which its branches part by 2αk, with α of 0.55 eV Å across [0 0 1] and next to nothing along it.", "Spins at the conduction edge: the band's two branches lie 52 meV apart. The edge lies 0.077 Å⁻¹ from the zone-boundary point k = (0, 0, 1.5), where time reversal makes them meet, and 12 meV lower than the band there. Near that point they part by 2αk, with a linear coefficient α of 0.36 eV Å across [0 0 1] and 0.20 along it. The spins mix Rashba's pattern with a radial one. Their component along any one axis makes up at most 48% of their squared length, with each direction of k weighted by its splitting squared. But the spin–orbit field that splits the branches keeps less to one axis than the spins do, since they follow it more fully along some axes than along others. The field's share, which is the largest α² over the sum of α² along α's three principal axes, is 43%, and counts as the overall share. Rashba's pattern makes up 78% of the spins' squared length, with the same weights."]}, "run_times": {"this_property": ["r²SCAN single point, 2 runs (10 atoms): 12 s (50 k-points) and 16 s (5×5×5 k-mesh) on 4 vCPUs (Intel Xeon).", "r²SCAN single point with band energies, 3 runs (10 atoms, 50 k-points): from 17 s (bands at 18 k-points) to 22 s (bands at 42 k-points) on 4 vCPUs (Intel Xeon), summing to 56 s.", "r²SCAN+SOC single point with band energies (10 atoms, 50 k-points, with a search for the band edges over many further k-points): 37 s on 16 vCPUs (Intel Xeon).", "Together these used 15 vCPU-minutes."]}}